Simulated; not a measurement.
{"fragment": "Ni(tmeda)Cl2", "formula": "NiC6H16N2Cl2", "covered_by": "C2H5*, 9 in the cell, or 5.5 a nm²", "abbreviations": {"tmeda": "tetramethylethylenediamine, C6H16N2"}, "face": "NiAl(110)", "about": "Part of a network of reactions for the thermal atomic layer deposition of NiAl on itself. The slab was cut from the crystal at rev-vdW-DF2's lattice (a = 2.881 Å), and is 6.2 Å thick, with its lowest 50% of atoms held and Al and Ni outermost. In rev-vdW-DF2 it had the lowest surface energy of 8 endings of 5 low-index faces that aren't polar, each in its smallest cell, at chemical potentials midway between those of the film's equilibria with its two neighbouring solids. In rev-vdW-DF2's tests of this slab with Cl, CO and an adatom, a finer k-mesh than the energies' moved an energy of adsorption by up to 0.02 eV (1.2%), a wider cell (where the site was the same) by 0.01 eV (1.1%), and more held layers by 0.04 eV (2.9%), where the percentages are of those energies' mean size.", "method": "Plane-wave PAW DFT in our DFT code. rev-vdW-DF2 made the structures and vibrations, from starts that learned potentials proposed, and r²SCAN+rVV10, optB88-vdW and RPBE are single points on those structures. optB88-vdW is close kin to rev-vdW-DF2, so their agreement shows little. RPBE has no dispersion, so it binds large fragments too weakly, to the slab and to each other. A star marks what is adsorbed. Energies are electronic, with no zero-point energy unless they say so. PET-MAD ran with D3 dispersion. The slab is Al56Ni56, with its lowest 56 atoms held, in a cell of 1.64 nm² by 30 Å, with a dipole correction. Its k-mesh is 2×2 shifted for structures and 3×3 for energies, which are extrapolated from a Gaussian smearing of 0.2 eV. Each energy had a search for lower electronic states. rev-vdW-DF2's also tested for a magnet, and the other methods have spin only where it found one. In a bond or a structure the slab's atoms are marked (s) and the layer's (l), and z is from the slab's highest atom under the layer alone. Atoms count as bonded within 1.22 times the sum of their covalent radii plus 0.1 Å, and hollows of different stacking aren't told apart. Wavenumbers are with the slab held still, so by the reduced mass the stretch of a bond to one of its atoms is too low, by up to about half where that atom is much the lighter. The layer is held still too, so the stretch of a heavy atom's bond to one of its light atoms can be several times too low. The layer's copies are spectators, and whatever the equation names is added to them. Every structure has that same count, which stay whole on the slab but are arranged anew, and its energy is taken against the layer alone, as its own search arranged it, which needn't be the lowest way. What is added can squeeze the spectators into the rest of a small cell, which can cost more than on a wide face at this coverage. Only a metal atom that is added, bare or in a complex, may bond to spectators, and not if one of its ligands is their like. Any other bond to one counts as another species, and so as another step. Whether such a layer would form, or last at a process's temperature, isn't tested here.", "the_layer_alone_in_rev-vdW-DF2": {"copies_by_their_bonds": {"C to 1 Al": 7, "C to 1 Al and 1 Ni": 2}}, "known_errors": ["Against 9 binding energies of H, O and small molecules on Ru, Rh and Ir, derived from measurements, the mean absolute error was 0.33 eV (29% of the mean size) in rev-vdW-DF2, 0.49 (43%) in r²SCAN+rVV10, 0.33 (29%) in optB88-vdW and 0.29 (25%) in RPBE. In rev-vdW-DF2, all of them were too strong. RPBE's error is mostly that of NH₃ and two alkanes, which it binds too weakly or not at all. In rev-vdW-DF2, 7 differences between them of over 0.2 eV (0.61 on average) were 25% off, and 100% had the right sign. So rev-vdW-DF2 missed our pass mark (0.2 eV and 25%, with differences under 50% off and 85% right in sign). Trends between faces are barely tested. No measured case had a halogen, a precursor or a large ligand, or was on Mo or a compound.", "In all 26 whole reactions that were checked against tabulated enthalpies (of metal halides, carbonyls and RuO₄), all four methods put the way from the gaseous precursor to the film too far uphill, by a mean 1.6 to 1.9 eV a molecule (47% to 57% of the mean size). Their spread doesn't show this error, and how it's shared among the steps is unknown.", "That check is of clean faces. Among spectators only two values were checked, water's binding among O on Ru and CO's barrier to burning among O on Rh (with 0.44 of a layer, against the measured 0.5), and the mean absolute error was 0.18 eV (20% of the mean size) in rev-vdW-DF2, 0.33 (37%) in r²SCAN+rVV10, 0.18 (21%) in optB88-vdW and 0.27 (30%) in RPBE. These are too few for a pass.", "A lower arrangement may exist. A fragment that is no step's reactant has seldom had such a start.", "Of 161 random states and tops on covered faces, a search twice as long from another seed found one lower by over 0.1 eV for 29 (18%), by 1.12 eV at most, and only a higher one for 25. It found one for 1 of the 2 that had none.", "In 14 random cases with no spin in the narrower cells, VASP's r²SCAN+rVV10 gave the saddles' heights over their two ends within 0.008 eV of this program's on average (1.0% of their mean size), and 0.04 eV at worst."], "search": "The learned potential PET-MAD relaxed 56 starts, and then 32 changes to the lowest. The starts brought the free molecule down onto the layer or into a hole in it, or took its poses from the clean face, so a lower form may lie behind a barrier. Another learned potential relaxed the lowest again. DFT relaxed 6 of the proposed structures.", "reaction": "Ni(tmeda)Cl2(g) → Ni(tmeda)Cl2*", "its_energy_eV": {"covered": {"rev-vdW-DF2": -0.98, "r²SCAN+rVV10": -0.74, "optB88-vdW": -1.24, "RPBE": 1.48, "range": "2.72 eV, 245% of their mean size (0.50 eV without RPBE)", "signs": "differ, but only by RPBE's"}, "clean": {"rev-vdW-DF2": -1.61, "r²SCAN+rVV10": -1.44, "optB88-vdW": -1.77, "RPBE": -0.08}}, "rise_from_the_clean_face_eV": {"rev-vdW-DF2": 0.64, "r²SCAN+rVV10": 0.71, "optB88-vdW": 0.53, "RPBE": 1.56, "range": "1.03 eV, 120% of their mean size (0.18 eV without RPBE)", "signs": "agree"}, "in_rev-vdW-DF2": {"bonded": "Cl to 1 Al; Cl to 1 Ni", "bonded_on_the_clean_face": "Cl to 1 Al and 1 Ni; Cl to 1 Al", "bonds_to_the_slab_Å": {"Cl26–Al(s)": [2.42], "Cl27–Ni(s)": [2.4]}, "own_bonds_Å": {"Ni1–N6": 2.07, "C2–N6": 1.48, "N6–C7": 1.48, "N6–C11": 1.48, "C11–C14": 1.51, "Ni1–N17": 2.07, "C14–N17": 1.48, "N17–C18": 1.48, "N17–C22": 1.48, "Ni1–Cl26": 2.25, "Ni1–Cl27": 2.26}, "bader_charge_e": -0.46, "bader_charges_e": {"Ni1": 0.62, "C2": 0.3, "N6": -0.93, "C7": 0.3, "C11": 0.31, "C14": 0.31, "N17": -0.93, "C18": 0.3, "C22": 0.3, "Cl26": -0.7, "Cl27": -0.59}, "work_function_eV": {"the_layer_alone": 4.02, "with_it": 2.77}, "moment_of_the_cell_μB": 0.81, "wavenumbers_cm-1": "50 55 65 74 80 84 93 101 131 168 170 185 196 206 216 224 249 265 268 270 281 288 290 379 392 433 442 455 473 582 759 788 927 936 988 993 1003 1031 1041 1078 1080 1107 1143 1166 1197 1226 1229 1263 1265 1331 1364 1385 1386 1409 1416 1422 1423 1430 1437 1442 1443 1445 1448 1455 1459 2875 2878 2879 2883 2887 2897 2980 2999 3004 3009 3014 3018 3056 3057 3062 3072", "to_the_nearest_spectators_Å": ["Cl26–H(l) 2.66", "Cl27–H(l) 2.68", "Cl27–H(l) 2.70"], "structure_Å": "Ni1 0.00 0.00 3.61; C2 -0.18 -2.45 5.20; H3 -1.24 -2.17 5.33; H4 0.14 -3.10 6.03; H5 -0.10 -2.99 4.25; N6 0.67 -1.24 5.13; C7 2.08 -1.65 4.96; H8 2.17 -2.26 4.05; H9 2.71 -0.76 4.84; H10 2.42 -2.24 5.83; C11 0.54 -0.44 6.37; H12 0.57 -1.10 7.27; H13 1.41 0.23 6.43; C14 -0.74 0.36 6.34; H15 -0.84 0.99 7.24; H16 -1.61 -0.31 6.30; N17 -0.77 1.20 5.11; C18 0.06 2.41 5.29; H19 0.01 3.00 4.37; H20 -0.31 3.01 6.14; H21 1.11 2.13 5.46; C22 -2.16 1.61 4.84; H23 -2.17 2.24 3.94; H24 -2.58 2.18 5.69; H25 -2.78 0.72 4.65; Cl26 0.56 -1.49 2.02; Cl27 -0.42 1.52 2.00; Al(s) -0.21 -1.26 -0.26; Ni(s) -0.24 1.25 -0.38; H(l) -1.53 -3.10 2.37; H(l) -2.85 2.61 1.73; H(l) 1.09 3.67 2.63"}, "notes": ["Each method takes the free molecule at its own lowest spin, with 0 unpaired electrons in rev-vdW-DF2, but 2 in r²SCAN+rVV10 and 2 in RPBE. On the surface they all began from rev-vdW-DF2's spin, so one that favours another may bind it too weakly, by up to several tenths of an eV."], "run_times": ["a search for a fragment's layers with the learned potential PET-MAD (238 atoms): 16,288 s on 16 vCPUs (Intel Xeon).", "anneals by molecular dynamics, and relaxations with a learned potential, and not DFT (175 atoms): 123 s on one shared H100.", "relaxations with a learned potential, and not DFT, 2 runs (175 to 202 atoms): 2 to 3 s each on one shared H100.", "rev-vdW-DF2 relaxation of a slab in our DFT code, 11 runs (175 to 202 atoms): 292 to 2,649 s each on 16 vCPUs (AMD EPYC, Intel Xeon).", "rev-vdW-DF2 single point on a slab in our DFT code, with a search for lower electronic states, 3 runs (175 atoms): 115 to 787 s each on 16 vCPUs (AMD EPYC, Intel Xeon).", "a search for a fragment's poses with the learned potential PET-MAD (139 atoms): 612 s on 16 vCPUs (AMD EPYC).", "a search for a fragment's poses among spectators with the learned potential PET-MAD (202 atoms): 984 s on 16 vCPUs (AMD EPYC).", "r²SCAN+rVV10 single point on a slab in our DFT code, with a search for lower electronic states (175 atoms): 597 s on 16 vCPUs (Intel Xeon).", "optB88-vdW single point on a slab in our DFT code, with a search for lower electronic states (175 atoms): 114 s on 16 vCPUs (AMD EPYC).", "RPBE single point on a slab in our DFT code, with a search for lower electronic states (175 atoms): 77 s on 16 vCPUs (AMD EPYC).", "rev-vdW-DF2 single point on a slab in our DFT code, with a search for lower electronic states (202 atoms): 441 s on 32 vCPUs (Intel Xeon).", "rev-vdW-DF2 force constants of an adsorbate by finite differences in our DFT code, 5 runs (202 atoms): 1,852 to 8,596 s each on 16 vCPUs (AMD EPYC, Intel Xeon).", "r²SCAN+rVV10 single point on a slab in our DFT code, with a search for lower electronic states (202 atoms): 2,392 s on 32 vCPUs (Intel Xeon).", "optB88-vdW single point on a slab in our DFT code, with a search for lower electronic states (202 atoms): 441 s on 32 vCPUs (Intel Xeon).", "RPBE single point on a slab in our DFT code, with a search for lower electronic states (202 atoms): 516 s on 32 vCPUs (Intel Xeon)."]}